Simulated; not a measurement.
{"formula": "Pb3V4O3F19", "space_group": "Cc", "property": "electric field gradients and quadrupole couplings", "method": {"name": "r²SCAN+U (U = 1 eV on V)", "program": "dft", "known_error": "In our tests on 74 crystals, none a known magnet or with a U, 83 quadrupole couplings lay typically 10% from the measured ones, but small ones can be far off, and in four salts with nearly degenerate d orbitals Fe's Mössbauer splittings were mostly 1.6 to 3 times too large."}, "notes": ["The gradients are for atoms at rest. Vzz is the tensor's principal value of largest size. A coupling is the size of eQVzz/h, for the isotope's tabulated quadrupole moment Q (Stone, IAEA, INDC(NDS)-0833, 2021). A site's number counts its element's sites in the structure's order.", "Spin–orbit coupling is left out, which can move the gradients at and beside Pb. In our tests it moved some heavy elements' by next to nothing, and Bi's in Bi₂Se₃ by over half.", "We haven't compared a gradient at Pb1, Pb2 and Pb3 with measurement, so the known error doesn't cover it.", "The gradients are those of the magnetic state, whose order, uneven filling of the orbitals or slight distortion can give a site a gradient or an asymmetry that the structure's symmetry forbids. Where it makes a site's atoms differ, the largest is given. An NQR line leaves out the hyperfine field of that order, which would split it.", "The remaining notes are on the crystal's structure and ground state.", "In our tests on five chlorides and bromides, the gap in r²SCAN with a U was up to 1.5 eV too narrow. We have tested no fluoride, whose gap may be several eV too narrow.", "r²SCAN+U can choose the wrong magnetic order, or give one to a crystal that really has none.", "A U can give moments to a compound with one d electron that really has none, as it does the metal SrVO₃, and VO₂, whose ions really pair.", "With a U, an order of the d orbitals can distort a crystal far more than it really does."], "caution": "Some of these results are doubtful; see the notes after them.", "structure": {"cell": {"a": 10.189, "b": 17.669, "c": 8.97, "beta": 90.79}, "sites": [["Pb", "4a", 0, 0.037, 0], ["Pb", "4a", 0.0759, 0.2686, 0.0163], ["Pb", "4a", 0.1941, 0.3079, 0.5105], ["V", "4a", 0.1951, 0.4643, 0.169], ["V", "4a", 0.2387, 0.1172, 0.6732], ["V", "4a", 0.3456, 0.1494, 0.1768], ["V", "4a", 0.4269, 0.3329, 0.8905], ["O", "4a", 0.0915, 0.4937, 0.7625], ["O", "4a", 0.3348, 0.0764, 0.2712], ["O", "4a", 0.3558, 0.0854, 0.7654], ["F", "4a", 0.0173, 0.0998, 0.283], ["F", "4a", 0.0742, 0.1786, 0.5186], ["F", "4a", 0.0984, 0.0689, 0.763], ["F", "4a", 0.0992, 0.419, 0.0256], ["F", "4a", 0.1889, 0.201, 0.7742], ["F", "4a", 0.1985, 0.3705, 0.2596], ["F", "4a", 0.2025, 0.1366, 0.0494], ["F", "4a", 0.2147, 0.0485, 0.5277], ["F", "4a", 0.2439, 0.457, 0.5438], ["F", "4a", 0.2451, 0.2196, 0.2695], ["F", "4a", 0.2796, 0.3439, 0.7692], ["F", "4a", 0.3322, 0.182, 0.5488], ["F", "4a", 0.3403, 0.2677, 0.0111], ["F", "4a", 0.3502, 0.4823, 0.2692], ["F", "4a", 0.3679, 0.4125, 0.0135], ["F", "4a", 0.4258, 0.3335, 0.4831], ["F", "4a", 0.4585, 0.1264, 0.0323], ["F", "4a", 0.4869, 0.1977, 0.2667], ["F", "4a", 0.4866, 0.2523, 0.7767]], "relaxed_in": "r²SCAN+U (U = 1 eV on V)", "starting_structure": "a calculated one from the Materials Project"}, "values": {"sites": {"Pb1": {"Vzz_1e21_V_per_m2": -10.4, "asymmetry": 0.64}, "Pb2": {"Vzz_1e21_V_per_m2": -11.8, "asymmetry": 0.58}, "Pb3": {"Vzz_1e21_V_per_m2": -10.6, "asymmetry": 0.3}, "V1": {"Vzz_1e21_V_per_m2": 3.08, "asymmetry": 0.51, "Vzz_axis": "at 84° to its shortest bond (to O)", "isotope": "51V", "quadrupole_coupling_size_MHz": 3.88, "highest_NQR_line_MHz": 0.809}, "V2": {"Vzz_1e21_V_per_m2": 4.11, "asymmetry": 0.22, "Vzz_axis": "at 84° to its shortest bond (to O)", "isotope": "51V", "quadrupole_coupling_size_MHz": 5.17, "highest_NQR_line_MHz": 1.1}, "V3": {"Vzz_1e21_V_per_m2": 2.97, "asymmetry": 0.05, "Vzz_axis": "at 83° to its shortest bond (to O)", "isotope": "51V", "quadrupole_coupling_size_MHz": 3.73, "highest_NQR_line_MHz": 0.799}, "V4": {"Vzz_1e21_V_per_m2": 8.75, "asymmetry": 0.07, "Vzz_axis": "towards a neighbouring F", "isotope": "51V", "quadrupole_coupling_size_MHz": 11.0, "highest_NQR_line_MHz": 2.36}, "O1": {"Vzz_1e21_V_per_m2": -1.68, "asymmetry": 0.96, "isotope": "17O", "quadrupole_coupling_size_MHz": 1.04, "highest_NQR_line_MHz": 0.277}, "O2": {"Vzz_1e21_V_per_m2": 1.57, "asymmetry": 0.56, "isotope": "17O", "quadrupole_coupling_size_MHz": 0.969, "highest_NQR_line_MHz": 0.276}, "O3": {"Vzz_1e21_V_per_m2": 2.02, "asymmetry": 0.71, "isotope": "17O", "quadrupole_coupling_size_MHz": 1.25, "highest_NQR_line_MHz": 0.346}, "F1": {"Vzz_1e21_V_per_m2": 6.13, "asymmetry": 0.35}, "F2": {"Vzz_1e21_V_per_m2": 8.13, "asymmetry": 0.48}, "F3": {"Vzz_1e21_V_per_m2": 9.86, "asymmetry": 0.27}, "F4": {"Vzz_1e21_V_per_m2": 8.04, "asymmetry": 0.59}, "F5": {"Vzz_1e21_V_per_m2": 9.1, "asymmetry": 0.51}, "F6": {"Vzz_1e21_V_per_m2": 9.25, "asymmetry": 0.31}, "F7": {"Vzz_1e21_V_per_m2": 8.18, "asymmetry": 0.4}, "F8": {"Vzz_1e21_V_per_m2": 8.11, "asymmetry": 0.55}, "F9": {"Vzz_1e21_V_per_m2": 8.17, "asymmetry": 0.44}, "F10": {"Vzz_1e21_V_per_m2": 9.14, "asymmetry": 0.41}, "F11": {"Vzz_1e21_V_per_m2": 8.68, "asymmetry": 0.57}, "F12": {"Vzz_1e21_V_per_m2": 8.33, "asymmetry": 0.45}, "F13": {"Vzz_1e21_V_per_m2": 6.7, "asymmetry": 0.57}, "F14": {"Vzz_1e21_V_per_m2": 9.72, "asymmetry": 0.45}, "F15": {"Vzz_1e21_V_per_m2": 8.26, "asymmetry": 0.93}, "F16": {"Vzz_1e21_V_per_m2": -5.97, "asymmetry": 0.12}, "F17": {"Vzz_1e21_V_per_m2": 8.06, "asymmetry": 0.49}, "F18": {"Vzz_1e21_V_per_m2": 9.34, "asymmetry": 0.33}, "F19": {"Vzz_1e21_V_per_m2": 8.56, "asymmetry": 0.69}}}, "ground_state": {"method": "r²SCAN+U", "program": "dft", "energy_above_hull_meV_per_atom": 0, "magnetic_order": "ferromagnetic", "kind_of_order_is_decided_in_this_method": false}, "notes_on_the_results": {"notes": ["By Löwdin's projections, V1's d orbitals hold 3.05 electrons, and dxy + dx²−y² − (dxz + dyz)/2 − dz² is +0.29, with z along the axis of Vzz; V2's d orbitals hold 3.05 electrons, and dxy + dx²−y² − (dxz + dyz)/2 − dz² is +0.29, with z along the axis of Vzz; V4's d orbitals hold 2.91 electrons, and dxy + dx²−y² − (dxz + dyz)/2 − dz² is +0.68, with z along the axis of Vzz. These counts move charge from anions to cations, so they compare only between sites with like neighbours, and to about 0.03 electron. A positive imbalance makes Vzz more positive, but uneven p orbitals, which aren't counted, often outweigh it.", "Where the asymmetry is near 1, Vzz's sign and axis say little.", "The remaining notes are on the crystal's structure and ground state.", "The crystal's relaxation began in space group P31c with 58 atoms in the primitive cell, and didn't keep that symmetry.", "The magnetic order is undecided, since the lowest states are too close to rank with confidence. The spins lie 7.4 Å or more apart and hardly couple, so they would be paramagnetic at all but the lowest temperatures.", "The electrons with a U may settle in several states, and this is the lowest that a search found in this cell."]}, "run_times": {"this_property": ["r²SCAN+U single point with electric field gradients (58 atoms, 60 k-points, spin-polarised): 6.0 min on 16 vCPUs (AMD EPYC).", "r²SCAN+U single point (58 atoms, 60 k-points, spin-polarised): 5.8 min on 16 vCPUs (AMD EPYC).", "Together these used 3.2 vCPU-hours."]}}